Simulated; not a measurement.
{"formula": "Ag2Zn5", "space_group": "C2/m", "property": "relaxed structure and formation energy", "method": {"name": "r²SCAN", "program": "dft", "known_error": "On alloys and other crystals with few anions or none in our tests, it missed measured formation enthalpies by 0.05 eV per atom and volumes by 1.5% on average. Its competing phases and elements may have used any of our builds. Put on one zero, their energies agreed within 0.13 meV per atom in nine of ten, but about one magnetic run in fifty ended in another state."}, "notes": ["A learned potential took the relaxation's first steps, and DFT finished it. No distortion of lower symmetry was looked for, except any that an order of spins or orbitals brings, so the crystal may be unstable against one.", "The hull is built from a list of measured and predicted phases of these elements, in the same method. Most of those were relaxed by a learned potential and then loosely by DFT, which in a few left the potential's cell as it was.", "In our tests the cohesive energies of 22 transition metals missed by 0.4 eV per atom on average, and a compound carries its elements' errors in proportion.", "The states at the Fermi level are averaged over about 0.1 eV.", "A label such as Zn1 counts that element's sites, in the structure's order.", "The formation energy is relative to fcc Ag and hcp Zn.", "Our list of phases has no other structure of this formula, so none was compared."], "values": {"formation_energy_eV_per_atom": -0.009, "energy_above_hull_meV_per_atom": 34, "cohesive_energy_eV_per_atom": 1.88, "band_gap_eV": 0.0, "states_at_fermi_level_per_eV_per_atom": 0.2, "unenhanced_sommerfeld_coefficient_mJ_per_K2_per_mol_of_atoms": 0.48, "density_g_per_cm3": 8.66, "volume_Å3_per_atom": 14.87, "magnetic_order": "none", "dimensions_of_bonding": 3, "is_polar": false, "nearest_neighbours_Å": {"Ag–Zn": 2.71, "Zn–Zn": 2.72}, "neighbours": {"Ag": "11 Zn at 2.71 to 2.79 Å and 1 Ag at 2.87 Å [cuboctahedron]", "Zn1": "4 Ag at 2.71 Å and 8 Zn (2 at 2.76, 2 at 2.77 and 4 at 2.78 Å) [cuboctahedron]", "Zn2": "7 Zn at 2.72 to 2.82 Å and 5 Ag (1 at 2.76, 2 at 2.78 and 2 at 2.79 Å) [cuboctahedron]", "Zn3": "8 Zn (2 at 2.72, 4 at 2.76 and 2 at 2.78 Å) and 4 Ag (2 at 2.74 and 2 at 2.76 Å) [cuboctahedron]"}, "lowest_mixture_of_other_formulas": [{"formula": "AgZn2", "space_group": "Fd-3m", "share_of_atoms": 0.714, "formation_energy_eV_per_atom": -0.048, "structure_is_by_analogy": true}, {"formula": "AgZn5", "space_group": "P-62m", "share_of_atoms": 0.286, "formation_energy_eV_per_atom": -0.032, "structure_is_from": "OQMD"}], "energy_above_that_mixture_meV_per_atom": 34}, "structure": {"cell": {"a": 8.814, "b": 3.869, "c": 6.154, "beta": 97.1}, "sites": [["Ag", "4i", 0.428, 0, 0.278], ["Zn", "2a", 0, 0, 0], ["Zn", "4i", 0.145, 0, 0.4264], ["Zn", "4i", 0.2841, 0, 0.8541]], "relaxed_in": "r²SCAN", "before_relaxation": {"source": "a calculated one from the Alexandria database", "space_group": "C2/m", "cell": {"a": 8.875, "b": 3.95, "c": 6.292, "beta": 98.24}, "sites": [["Ag", "4i", 0.4282, 0, 0.2783], ["Zn", "2a", 0, 0, 0], ["Zn", "4i", 0.145, 0, 0.4261], ["Zn", "4i", 0.2841, 0, 0.8551]]}}, "notes_on_the_results": {"notes": ["The relaxed crystal is itself among the listed phases, one from Alexandria.", "No lower state came from starting with parallel spins."]}, "run_times": {"relaxation_and_ground_state": ["The learned potential PET-MAD, first guess at the structure, which DFT may not use (7 atoms): 16 s on 4 vCPUs (AMD EPYC).", "r²SCAN single point, 4 runs (7 atoms): from 8 s (100 k-points, spin-polarised) to 13 s (320 k-points, spin-polarised, light settings) on 4 vCPUs (AMD EPYC), summing to 41 s.", "r²SCAN single point (7 atoms, 864 k-points): 9 s on 16 vCPUs (AMD EPYC).", "r²SCAN relaxation, 2 runs (7 atoms, 5 steps): 9 s (360 k-points) and 14 s (864 k-points) on 16 vCPUs (AMD EPYC).", "r²SCAN single point with band energies (7 atoms, 400 k-points, bands at 543 k-points): 8 s on 16 vCPUs (AMD EPYC).", "Together these used 14 vCPU-minutes."]}}